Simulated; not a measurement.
{"formula": "Ba2SbAs", "space_group": "Cmcm", "property": "band gap", "method": {"name": "HSE06, without phonons or spin–orbit coupling, but for the values that name the coupling", "program": "dft", "known_error": "In our tests HSE06 closed several narrow gaps, of up to 0.3 eV, and an optical one of 0.75 eV. A zero can also be false where the real crystal has a lower symmetry."}, "caution": "The crystal's structure or ground state is in some doubt; see the notes after the results.", "values": {"band_gap_eV": 0.0, "band_gap_with_spin_orbit_eV": 0.0}, "structure": {"cell": {"a": 4.682, "b": 14.181, "c": 8.725}, "sites": [["Ba", "8f", 0, 0.1252, 0.002], ["Sb", "4c", 0, 0.5063, 0.25], ["As", "4c", 0, 0.6967, 0.25]], "relaxed_in": "r²SCAN+rVV10", "starting_structure": "a calculated one from the Alexandria database"}, "ground_state": {"method": "r²SCAN+rVV10", "program": "dft", "energy_above_hull_meV_per_atom": 65, "band_gap_eV": 0.0, "band_gap_with_spin_orbit_eV": 0.0, "magnetic_order": "none"}, "notes_on_the_results": {"notes": ["The bands touch, cross or nearly do, so any gap is under 0.05 eV.", "The band edges aren't followed once the gap has closed, so how far the bands overlap or have crossed is unknown.", "When HSE06 is made self-consistent with spin–orbit coupling, any gap is still under 0.05 eV.", "The remaining notes are on the crystal's structure and ground state.", "The ground state's bands, in r²SCAN+rVV10, touch or overlap only slightly, and that functional can close a real gap."]}, "run_times": {"this_property": ["HSE06 single point with band energies (8 atoms, 48 k-points, bands at 5 k-points): 14 s on 16 vCPUs (AMD EPYC).", "HSE06+SOC single point with band energies (8 atoms, 48 k-points, bands at 2 k-points): 3.0 min on 32 vCPUs (Intel Xeon).", "Together these used 1.7 vCPU-hours."]}}